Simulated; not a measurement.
{"formula": "Na2MnGa2O6", "space_group": "C2/m", "property": "refractive index and optical absorption", "method": {"name": "r²SCAN+U by independent particles, moved to HSE06's gap, without excitons, local fields, phonons or spin–orbit coupling", "program": "dft", "known_error": "We have no test on magnets, and in our tests on 54 other crystals with direct gaps over 1.2 eV, it missed the refractive index measured below the gap by 3% on average."}, "notes": ["In a magnet one shift for all transitions is crude, and those within an ion's own shell, which colour many such crystals, are missing.", "The onsets share the error of HSE06's gap. In our tests on 44 magnetic insulators of 3d metals, HSE06 missed the measured gap, mostly an edge of absorption, by 0.7 eV on average, and was usually too wide.", "The remaining notes are on the crystal's structure and ground state.", "In our tests on oxides, the gap in r²SCAN with a U missed measured ones by 0.5 eV on average, and was about as often too wide as too narrow.", "r²SCAN+U can choose the wrong magnetic order, or give one to a crystal that really has none."], "structure": {"cell": {"a": 5.077, "b": 8.723, "c": 5.696, "beta": 107.34}, "sites": [["Na", "4g", 0, 0.1679, 0], ["Mn", "2c", 0, 0, 0.5], ["Ga", "4h", 0, 0.3347, 0.5], ["O", "4i", 0.2571, 0, 0.3134], ["O", "8j", 0.2216, 0.1633, 0.6887]], "relaxed_in": "r²SCAN+U (U = 1.7 eV on Mn)", "starting_structure": "a calculated one from the Alexandria database"}, "values": {"refractive_index_at_long_wavelengths": 1.94, "electronic_permittivity": 3.78, "refractive_index_at_589_nm": 2.0, "refractive_index_at_589_nm_by_polarisation": {"perpendicular to the ab plane": 1.86, "along a": 2.06, "along b": 2.08}, "birefringence_at_long_wavelengths": 0.191, "birefringence_at_589_nm": 0.22, "abbe_number": 22, "onset_of_direct_absorption_at_1_per_μm_eV": 4.44, "onset_above_band_gap_eV": 0.23, "onset_of_direct_absorption_at_10_per_μm_eV": 4.57, "direct_absorption_at_589_nm_per_μm": 0, "efficiency_of_an_ideal_solar_cell_0.5_μm_thick_by_direct_absorption_percent": 0.0}, "ground_state": {"method": "r²SCAN+U", "program": "dft", "energy_above_hull_meV_per_atom": 2, "magnetic_order": "antiferromagnetic"}, "notes_on_the_results": {"notes": ["Every transition is moved up by 1.23 eV, which makes the least direct gap 4.37 eV, as in HSE06. The band gap in HSE06 is 4.22 eV, and without phonons nothing is absorbed between the two.", "The transition across r²SCAN+U's least direct gap is forbidden or nearly so: its Kane energy 2|p|²/m is under 0.01 eV. The first transition at that point whose mean Kane energy is 1 eV or more lies 0.92 eV higher.", "Some polarisation reaches 1 per μm at 4.41 eV, and at 4.49 eV all of them do, a spread of 0.09 eV. The first polarisation lies at 39° from c and the last at 34° from c, 73° apart.", "Up to 11 eV, the mean ε₂, smoothed by 0.1 eV, has peaks of 4.6 at 4.8 eV, 4.4 at 5.5 eV, 4.4 at 6.7 eV and 3.1 at 8.1 eV."]}, "run_times": {"this_property": ["HSE06 single point with band energies (22 atoms, 36 k-points, bands at 6 k-points, spin-polarised): 32 s on 16 vCPUs (AMD EPYC).", "r²SCAN+U single point with independent-particle optics (22 atoms, 180 k-points, 45-point k-mesh for the optics, 162 bands, k·p interpolation between the k-points, spin-polarised): 1.7 min on 16 vCPUs (Intel Xeon).", "r²SCAN+U single point with independent-particle optics (22 atoms, 180 k-points, 1 k-point for the optics, 43 empty bands, spin-polarised): 31 s on 16 vCPUs (Intel Xeon).", "Together these used 44 vCPU-minutes."]}}